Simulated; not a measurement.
{"formula": "Sr2ZnGa", "space_group": "P4/mmm", "property": "optical response and colour of a metal", "method": {"name": "r²SCAN", "program": "dft", "known_error": "In our tests on 21 metals, its reflectance near 633 nm missed the measured one by 4 percentage points in the median, but by 19 to 28 in copper, TiN and AuAl₂, and in an earlier test by 38 in VN."}, "notes": ["The spectrum is that of independent particles, without local fields or spin–orbit coupling. The free electrons' damping isn't calculated, but taken as 0.1 eV. The transitions between bands are smeared by 0.1 eV, and their lifetimes, which would smooth peaks and dips, are left out.", "A reflectance is a flat surface's at normal incidence, and the colour is that of its mirror reflection in daylight. They and ε are means over polarisations. The film is free-standing and has that mean ε, and the sunlight is AM1.5G. The sphere is far smaller than the wavelength, and a value for a range is a mean over photon energy. The dip is the lowest clear local minimum from 390 to 750 nm, and its place is only rough.", "The lowest plasmon is taken as the first energy at which ε₁ rises through zero with an ε₂ under 2, or under 5 if that zero is sharp. The strongest peak of energy loss can lie far higher. Over 8 eV ε₁ often grazes zero, so the plasmon can be many eV wide, and another zero could have counted. Its energy hasn't been tested against measurement."], "structure": {"cell": {"a": 3.856, "c": 7.87}, "sites": [["Sr", "2g", 0, 0, 0.2511], ["Zn", "1c", 0.5, 0.5, 0], ["Ga", "1d", 0.5, 0.5, 0.5]], "relaxed_in": "r²SCAN", "starting_structure": "a calculated one from the Alexandria database"}, "values": {"unscreened_plasma_energy_of_free_electrons_eV": 4.65, "least_unscreened_plasma_energy_over_polarisations_eV": 4.0, "polarisation_of_plasmon_and_onset": "across c", "lowest_plasmon_eV": 10.34, "interband_onset_eV": null, "reflectance_percent": {"450 nm": 65, "550 nm": 61, "633 nm": 60, "650 nm": 60}, "permittivity_at_633_nm": {"ε1": -7.0, "ε2": 13}, "dip_in_reflectance": {"wavelength_nm": 680, "reflectance_percent": 59}, "interband_ε2": {"0.5 eV": 60, "0.75 eV": 50, "1 eV": 27, "1.25 eV": 15, "1.5 eV": 12, "2 eV": 13, "3 eV": 4.1, "5 eV": 4.4}, "plasmonic_quality_−ε1/ε2_at_633_nm": 0.53, "colour_CIELAB": {"L*": 83, "a*": 0, "b*": -3, "C*": 3}, "sunlight_absorbed_by_an_opaque_piece_percent": 32, "daylight_through_a_10_nm_film_percent": 34, "width_of_hyperbolic_range_eV": 0.0, "absorption_of_a_small_sphere_in_water_um2_per_um3": {"400 to 700 nm": 32, "700 to 1350 nm": 6.6}, "mean_interband_ε2_from_800_to_2500_nm": 31}, "ground_state": {"method": "r²SCAN", "program": "dft", "energy_above_hull_meV_per_atom": 74, "magnetic_order": "none"}, "notes_on_the_results": {"notes": ["The free electrons' plasma energy is 4.65 eV (4.9 across c and 4.0 along c). The plasmon is given for light polarised across c, where the crystal conducts best. That polarisation's ε₁ first rises through zero at 4.52 eV, but with an ε₂ of 3.9 that is too damped to count as a plasmon. With such a loss a zero counts only if its width is under a fifth of its energy, and this one's width is more than that energy. The lowest zero that is sharp, or has little loss, is the plasmon at 10.34 eV. By axis, the lowest plasmons are: none under 8 eV (a zero at 4.52 eV is too damped) across c and 7.57 eV (a zero at 4.79 eV is too damped) along c.", "Up to 8 eV, the mean ε₂ of the transitions between bands has a local peak of 5.0 at 5.2 eV. For light polarised across c, the ε₂ of the transitions between bands is already over 1 at 0.3 eV, the lowest energy that is looked at, so no onset is given. A clear window, in which it stays under 1 just above the plasmon, is looked for only where the plasmon lies under 5 eV.", "Between 0.5 and 5 eV, a small sphere of it in water absorbs with its most prominent peak at 3.74 eV, where its cross-section for each volume is 97 μm² per μm³ and ε is −2.2 + 3.1i. The sphere's plasmon needs ε₁ near −3.5 and a small ε₂.", "From 7.58 eV to 7.72 eV, ε₁ is negative for one polarisation and positive for another, and that is the widest of several such stretches. But to count as hyperbolic it has to be larger in size than ε₂ in both, and no such range is 0.05 eV wide. Within that stretch it comes nearest at 7.64 eV, where ε is −0.28 + 1.5i across c and 0.07 + 1.7i along c.", "The remaining notes are on the crystal's structure and ground state.", "Another structure of this formula, one from Alexandria in space group P2_1/m, lies 58 meV per atom below the crystal."]}, "run_times": {"this_property": ["r²SCAN single point with independent-particle optics (4 atoms, 512 k-points, 68 bands, k·p interpolation between the k-points): 61 s on 4 vCPUs (Intel Xeon)."]}}